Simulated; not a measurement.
{"formula": "BaSe3", "space_group": "P-42_1m", "property": "point defect", "of": {"defect": "Cl on Se's site", "site": ["Se", "4e", 0.1917, 0.6917, 0.4848]}, "method": {"name": "r²SCAN+rVV10 supercell at one k-point, searched from several starting structures in PBEsol, corrected for its size, and set against HSE06's band edges", "program": "VASP 6.6.1, with our DFT code for the band edges and the permittivity, and pydefect 0.10.1 for the correction", "known_error": "Twenty donors' levels were 0.15 eV from measured ones on average, but the seven deeper than 0.1 eV were 0.4 off and the worst 1.4, and localised holes were up to 0.8 eV too deep; formation energies were 0.5 eV off for Schottky and Frenkel pairs, nearly all in halides, and a like calculation of neutral oxygen vacancies was 0.8 eV off."}, "notes": ["Charges from +1 to −1 were calculated, in a supercell of 48 atoms whose images lie 10.3 Å apart. There, at one mean-value k-point, away from Γ, VASP relaxed eleven defect structures with PBEsol, and then, with r²SCAN+rVV10, the best at each charge that the defect held. A relaxation stops, often at its first step in the second functional, once it is predicted to gain under 4 meV more in the first or 8 meV in the second, and that gain is counted. One that runs out of steps may have up to 50 meV left. The size correction (after Kumagai and Oba) uses a static permittivity of 12.3 to 13.9 by axis. Of two sites it is on the one that is lowest at a charge of +1, by 1.31 eV in PBEsol. Its other charges were started only there, and on another site its levels may differ.", "Cl₂ is taken as no richer than at 1000 K and 1 bar, and all else is at 0 K.", "The remaining notes are on the crystal's structure and ground state.", "The gap in r²SCAN+rVV10 is typically 20 to 30% too narrow, by our tests."], "caution": "Some of these results are doubtful; see the notes after them.", "structure": {"cell": {"a": 7.297, "c": 4.233}, "sites": [["Ba", "2a", 0, 0, 0], ["Se", "2c", 0, 0.5, 0.1713], ["Se", "4e", 0.1917, 0.6917, 0.4848]], "relaxed_in": "r²SCAN+rVV10", "starting_structure": "a measured one from the Crystallography Open Database"}, "values": {"host_band_gap_eV": 1.91, "stable_charges": [1, 0, -1], "transition_levels": [{"charges": "+1/0", "above_valence_band_eV": null, "below_conduction_band_eV": null}, {"charges": "0/-1", "above_valence_band_eV": 1.06, "below_conduction_band_eV": 0.85, "kind": "hole localised at the defect"}], "formation_energy_with_fermi_level_at_valence_band_top_eV": {"+1": 0.39, "0": 1.06, "-1": 2.12}, "formation_energy_with_fermi_level_in_mid_gap_eV": 1.06, "growth_for_these_energies": {"favours_the_defect": "most", "chemical_potentials_from_elements_at_0_K_eV": {"Cl": -2.01, "Se": 0.0}, "in_equilibrium_with": ["elemental Se", "solid BaCl₂ from the Materials Project"]}, "unpaired_electrons": {"+1": 0, "0": 1, "-1": 0}}, "ground_state": {"method": "r²SCAN+rVV10", "program": "our DFT code", "energy_above_hull_meV_per_atom": 0, "magnetic_order": "none"}, "notes_on_the_results": {"notes": ["Aligned by the mean electrostatic potential, HSE06's valence-band top lies 0.35 eV below r²SCAN+rVV10's, and its conduction-band bottom 0.29 eV above r²SCAN+rVV10's, whose gap is 1.28 eV with the supercell's settings. Unless it is said below, a deep level stays put while those edges move, so its depth changes by that edge's shift.", "The level (+1/0) isn't settled, since if the localised hole comes out too deep, it comes out too near the valence band. The crossing (+1/−1) doesn't depend on that, and lies 0.87 eV above the valence-band top. At the level (0/−1) the hole is localised on a single Se (one with 4 Ba and 1 Se neighbours). Its energy is taken from the orbital that it empties, in the distorted cell with that orbital filled, since r²SCAN would spread it out, and moves with the valence-band top from r²SCAN to HSE06. In our tests holes that spread this far over their neighbours came out 0.2 to 0.3 eV too deep in a cell of the usual size.", "At a charge of +1, it has 2 Se at 2.94 to 3.56 Å and 4 Ba at 3.28 to 3.40 Å, where Se had 2 Se at 2.38 to 3.50 Å and 4 Ba at 3.35 to 3.43 Å. At a charge of −1, it has 4 Ba at 3.12 to 3.38 Å and 5 Se at 3.24 to 3.57 Å, where Se had 4 Se at 2.38 to 3.75 Å and 2 Ba at 3.35 Å, and lies 0.5 Å off the site. At a charge of 0 the defect has the localised hole. 45% of its orbital is on one Se, with 24% in all on two more Se and 9% on one Cl nearby. The first Se's bond to Se, of 2.40 Å, shortens by 0.07 Å, and its 4 bonds to Ba, of 3.34 to 3.62 Å, lengthen by between 0.08 and 0.18 Å.", "The following capture's numbers are only for information, and aren't settled, since the carrier is loosely trapped, and in GaN such a one's emission came out 0.8 eV too low. At a charge of 0 the defect can capture an electron from the conduction-band bottom, which frees 0.85 eV. The atoms then move, by 4.6 amu^½ Å in mass-weighted distance, and give 0.38 eV to phonons, so the emission peaks at 0.47 eV. Of that relaxation, 0.11 eV is the correction for the cell's size, mostly for the ions' polarisation beyond it. The motion and its forces are only those within the cell. By the forces that set off that motion, the phonons' mean energy is 18 meV, and so the Huang–Rhys factor is 21. That makes the band 0.19 eV wide at half its height in the cold, and 0.33 eV at 300 K. The two states' parabolas cross 0.15 eV up, which is the classical barrier to capture without light. Any error in HSE06's gap passes into these energies.", "These numbers aren't settled, and are only for information. Counted from the valence-band top, the runs put the level (+1/0) at 0.67 eV.", "The charge 0 is stable by only 0.20 eV, which is within this method's error, so it may not be stable at all. Only the nearest neighbours are listed, so longer bonds may be left out.", "The remaining notes are on the crystal's structure and ground state.", "Learned potentials relaxed some other structures of this formula and put them higher, and DFT didn't calculate them, so one may still be lower."]}, "run_times": {"this_property": ["Our DFT code, r²SCAN single point, 2 runs (8 atoms): 6 s (48 k-points) and 14 s (160 k-points) on 4 vCPUs (Intel Xeon 6975P-C).", "Our DFT code, r²SCAN single point with band energies, 5 runs (8 atoms): from 6 s (48 k-points, bands at 6 k-points) to 34 s (48 k-points, bands at 47 k-points) on 4 vCPUs, summing to 68 s.", "Our DFT code, HSE06 single point with band energies (8 atoms, 64 k-points, bands at 1 k-point): 53 s on 16 vCPUs (AMD EPYC).", "Our DFT code, r²SCAN DFPT Γ-point phonons, permittivity and Born charges with their ground state (8 atoms, 90 k-points, further k-points of its own for the field's response): 52 s on 16 vCPUs (AMD EPYC).", "pydefect, finite-size charge corrections, 24 runs: 2 to 3 s each on 4 vCPUs, summing to 56 s.", "Its runs, timed or not, include those on the perfect crystal, and any on an element, but not those behind its hull of competing phases."]}}